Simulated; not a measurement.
{"material": "amorphous Si₀.₉Ba₀.₁O₁.₃₈N₀.₃₅ on GaN", "family": "amorphous insulators on GaN and silicon carbide", "design": {"channel": "GaN", "host": "Si", "guest": "Ba", "share": 0.1, "nitrogen": 0.2}, "what": "one cell of amorphous Si₀.₉Ba₀.₁O₁.₃₈N₀.₃₅", "formula": "Ba4N14O57Si37", "method": "Quenched from the melt with the learned potential PET-MAD, which also gave the vibrations, and relaxed with its cell in r²SCAN (our DFT code). The gap with vibrations is from one snapshot, so its difference from the gap at rest is noisy. A gap is at Γ. It passes over one filled level for every 20 anions, and up to as many empty ones that are spread over fewer than ten atoms. The optical permittivity is from r²SCAN in VASP.", "check_against_measurements": {"summary": "Barriers for holes were compared with 18 photoemission values from three groups, mostly of simple oxides on GaN. A change of insulator within one group's values was 0.63 eV off, against 1.03 eV for predicting no change, but among the metal oxides alone it was hardly better than predicting no change. Barriers for electrons failed the same check (1.6 eV off, no better than no change), and oxynitrides, the interface's own dipole and the other properties are unchecked.", "properties": {"barrier for holes": {"bar": "missed, with an error in a change of 0.63 eV, where 0.5 was allowed and predicting no change gives 1.03", "least_change_taken_as_resolved": "0.65 eV"}}, "failed": {"barrier for electrons": "an error in a change of 1.63 eV, against a bar of 0.50 and 1.60 for predicting no change"}}, "known_limit": "Against 12 measured cases on GaN and SiC, ten of this method's conduction edges were within about 0.8 eV, as often high as low. MgO's was about 3 eV too low, and that of an oxide of Al and Ti 1.5 eV too high. So a change in the barrier for electrons between insulators was no better than predicting none.", "caveats": ["By our own rule, a cell is partly crystallised if its cations' strongest Bragg peak is over half a perfect crystal's. Glassy ones have 0.15 to 0.4 of it, and some lie between.", "The hybrid's gaps of these glasses can miss those of real films by about 2 eV either way. Silica's is 9.9 eV against a measured 8.9 (Afanas'ev and Stesmans, 2000), and MgO's barriers on GaN are 2.3 eV for holes and 0.1 for electrons, against a measured 1.2 and 2.8 (Supardan and colleagues, 2019)."], "quench_ps": 13.8, "partly_crystallised": false, "density_g_cm3": 2.796, "optical_permittivity_zz": 2.56, "gap_ev": {"r2scan": 4.214, "hse06": 5.222, "dielectric_dependent_pbe0": 7.307, "dielectric_dependent_pbe0_with_vibrations": 7.016}, "cations": {"Ba": {"anions_around": 6.0, "median_bond_angstrom": 2.774}, "Si": {"anions_around": 4.0, "median_bond_angstrom": 1.646}}, "largest_force_left_ev_angstrom": 0.02, "structure_from_learned_potential": {"lattice_angstrom": [[11.682, 0.0, 0.0], [0.0, 11.682, 0.0], [0.0, 0.0, 11.682]], "sites_fractional": [["Si", 0.2351, 0.2427, 0.3016], ["O", 0.0363, 0.0142, 0.9697], ["Si", 0.9894, 0.7056, 0.0032], ["O", 0.515, 0.3989, 0.4537], ["Si", 0.86, 0.5857, 0.3679], ["Si", 0.043, 0.7261, 0.6139], ["Ba", 0.8899, 0.3816, 0.9199], ["O", 0.209, 0.3627, 0.9555], ["O", 0.4084, 0.5164, 0.3011], ["N", 0.0405, 0.8072, 0.492], ["O", 0.5222, 0.5184, 0.7194], ["Si", 0.5051, 0.139, 0.6896], ["Si", 0.8181, 0.874, 0.7355], ["O", 0.0162, 0.5888, 0.6116], ["O", 0.0684, 0.7943, 0.9206], ["N", 0.9528, 0.1413, 0.572], ["O", 0.7338, 0.955, 0.0605], ["Si", 0.6406, 0.4531, 0.7512], ["O", 0.0496, 0.9703, 0.7579], ["Si", 0.4239, 0.3854, 0.348], ["O", 0.2288, 0.2874, 0.1702], ["O", 0.2926, 0.4677, 0.7182], ["Si", 0.1587, 0.7699, 0.1765], ["Si", 0.5644, 0.2815, 0.1624], ["O", 0.3791, 0.6091, 0.8682], ["O", 0.8609, 0.1382, 0.0564], ["O", 0.5249, 0.8782, 0.8417], ["O", 0.7165, 0.5446, 0.8266], ["O", 0.3091, 0.8289, 0.8131], ["O", 0.8849, 0.4838, 0.4634], ["Si", 0.0695, 0.5444, 0.1899], ["Si", 0.2866, 0.7819, 0.6877], ["O", 0.6687, 0.1445, 0.9515], ["O", 0.615, 0.407, 0.1903], ["O", 0.0366, 0.0702, 0.1822], ["Si", 0.9659, 0.4648, 0.5717], ["Si", 0.8894, 0.8107, 0.4959], ["O", 0.9524, 0.6025, 0.9232], ["Si", 0.0094, 0.9121, 0.881], ["O", 0.1939, 0.5211, 0.248], ["N", 0.6736, 0.1782, 0.1864], ["N", 0.8215, 0.7064, 0.4357], ["Si", 0.9853, 0.2715, 0.6433], ["Ba", 0.5965, 0.6873, 0.5329], ["O", 0.0609, 0.3599, 0.5599], ["N", 0.7693, 0.5126, 0.0555], ["Ba", 0.1632, 0.5512, 0.8692], ["Si", 0.3914, 0.9682, 0.5734], ["Si", 0.7649, 0.2379, 0.2968], ["Si", 0.6952, 0.5946, 0.9647], ["O", 0.0512, 0.4299, 0.1105], ["Si", 0.3459, 0.9919, 0.3258], ["N", 0.8732, 0.1458, 0.3429], ["O", 0.8214, 0.3488, 0.2311], ["Si", 0.7427, 0.4614, 0.184], ["Si", 0.6155, 0.3276, 0.5204], ["Si", 0.1458, 0.3308, 0.0693], ["O", 0.2127, 0.8727, 0.1022], ["Si", 0.3499, 0.8405, 0.1415], ["O", 0.2303, 0.9225, 0.3766], ["O", 0.0568, 0.2291, 0.0298], ["O", 0.7485, 0.5502, 0.2928], ["O", 0.359, 0.0044, 0.9447], ["O", 0.29, 0.1195, 0.3103], ["N", 0.8651, 0.8789, 0.8732], ["N", 0.0871, 0.6624, 0.1045], ["O", 0.5182, 0.2791, 0.0302], ["O", 0.562, 0.2283, 0.5975], ["N", 0.6953, 0.823, 0.693], ["O", 0.2837, 0.8776, 0.5891], ["N", 0.4132, 0.7821, 0.0193], ["O", 0.972, 0.5716, 0.284], ["O", 0.8445, 0.0078, 0.7016], ["O", 0.6753, 0.4157, 0.6172], ["Si", 0.5778, 0.2414, 0.9102], ["N", 0.4137, 0.9404, 0.2154], ["O", 0.9131, 0.7892, 0.6499], ["Si", 0.4011, 0.8826, 0.9077], ["Si", 0.4324, 0.6392, 0.9941], ["O", 0.8999, 0.388, 0.6727], ["O", 0.3593, 0.5603, 0.085], ["O", 0.2989, 0.3351, 0.3833], ["O", 0.0278, 0.0147, 0.3943], ["O", 0.8968, 0.7878, 0.0718], ["O", 0.6071, 0.0461, 0.7134], ["O", 0.8401, 0.9411, 0.4803], ["O", 0.6979, 0.2753, 0.4172], ["O", 0.4966, 0.8791, 0.6136], ["O", 0.0656, 0.8198, 0.2693], ["O", 0.5584, 0.5838, 0.9883], ["Si", 0.1023, 0.8846, 0.3849], ["Si", 0.9956, 0.1099, 0.0569], ["O", 0.4849, 0.2046, 0.8153], ["N", 0.38, 0.083, 0.6553], ["Si", 0.584, 0.9084, 0.7208], ["N", 0.0066, 0.2029, 0.7688], ["Si", 0.9653, 0.077, 0.7092], ["O", 0.6465, 0.3432, 0.8396], ["Si", 0.7918, 0.8419, 0.9963], ["Si", 0.7276, 0.0961, 0.069], ["Si", 0.3167, 0.5823, 0.2172], ["Ba", 0.2525, 0.1566, 0.8427], ["N", 0.2911, 0.7237, 0.2267], ["O", 0.0981, 0.2303, 0.3367], ["O", 0.3726, 0.6742, 0.6564], ["O", 0.71, 0.7347, 0.9678], ["Si", 0.3893, 0.5569, 0.7376], ["O", 0.4237, 0.9923, 0.4416], ["O", 0.1537, 0.7324, 0.6924], ["Si", 0.9018, 0.0641, 0.4631], ["Si", 0.0144, 0.1285, 0.3025], ["O", 0.4629, 0.2842, 0.2572]]}, "structure_after_r2scan": {"lattice_angstrom": [[12.196, 0.442, 0.05], [0.442, 11.278, -0.157], [0.05, -0.157, 11.66]], "sites_fractional": [["Si", 0.2275, 0.2409, 0.2976], ["O", 0.0228, 0.9941, 0.9766], ["Si", 0.9966, 0.689, 0.9923], ["O", 0.5017, 0.3845, 0.4643], ["Si", 0.8703, 0.5925, 0.3618], ["Si", 0.0478, 0.7368, 0.6117], ["Ba", 0.884, 0.3782, 0.9301], ["O", 0.2063, 0.3481, 0.9483], ["O", 0.3949, 0.5125, 0.3133], ["N", 0.042, 0.8103, 0.4865], ["O", 0.5302, 0.5389, 0.7276], ["Si", 0.5092, 0.1433, 0.7026], ["Si", 0.8102, 0.8805, 0.7318], ["O", 0.025, 0.5952, 0.613], ["O", 0.0592, 0.7762, 0.9023], ["N", 0.9436, 0.1491, 0.5797], ["O", 0.7471, 0.9593, 0.065], ["Si", 0.6431, 0.4608, 0.7519], ["O", 0.0303, 0.9679, 0.7579], ["Si", 0.417, 0.3767, 0.3565], ["O", 0.2261, 0.2749, 0.1632], ["O", 0.328, 0.4536, 0.6913], ["Si", 0.1562, 0.7724, 0.1653], ["Si", 0.5722, 0.2955, 0.1697], ["O", 0.364, 0.5864, 0.8712], ["O", 0.8654, 0.1469, 0.0579], ["O", 0.514, 0.8402, 0.8276], ["O", 0.7188, 0.5481, 0.8278], ["O", 0.2968, 0.8455, 0.8241], ["O", 0.9052, 0.4884, 0.4557], ["Si", 0.075, 0.5436, 0.1841], ["Si", 0.2809, 0.7942, 0.6966], ["O", 0.6794, 0.1519, 0.9526], ["O", 0.6152, 0.4227, 0.2112], ["O", 0.0374, 0.0753, 0.1839], ["Si", 0.9702, 0.4729, 0.5728], ["Si", 0.8972, 0.821, 0.492], ["O", 0.97, 0.5748, 0.9196], ["Si", 0.9951, 0.902, 0.8757], ["O", 0.1948, 0.5139, 0.2412], ["N", 0.6828, 0.1868, 0.1891], ["N", 0.8308, 0.7185, 0.4328], ["Si", 0.9744, 0.2789, 0.6532], ["Ba", 0.6188, 0.6938, 0.5032], ["O", 0.0633, 0.3578, 0.5818], ["N", 0.7549, 0.5199, 0.0604], ["Ba", 0.1609, 0.5087, 0.8115], ["Si", 0.3945, 0.9756, 0.5805], ["Si", 0.7662, 0.2465, 0.2991], ["Si", 0.6841, 0.6, 0.9642], ["O", 0.0519, 0.423, 0.1107], ["Si", 0.3355, 0.9784, 0.3327], ["N", 0.8807, 0.1608, 0.3443], ["O", 0.818, 0.3561, 0.2329], ["Si", 0.7363, 0.473, 0.1904], ["Si", 0.6106, 0.3216, 0.5264], ["Si", 0.1449, 0.3197, 0.062], ["O", 0.2102, 0.8772, 0.0966], ["Si", 0.3414, 0.8319, 0.1402], ["O", 0.2306, 0.9068, 0.3872], ["O", 0.0624, 0.2168, 0.0212], ["O", 0.7547, 0.5646, 0.2995], ["O", 0.386, 0.0042, 0.9527], ["O", 0.2683, 0.1061, 0.3092], ["N", 0.858, 0.8733, 0.8683], ["N", 0.0918, 0.6602, 0.0965], ["O", 0.5336, 0.3011, 0.0366], ["O", 0.5763, 0.2179, 0.6079], ["N", 0.7005, 0.82, 0.6862], ["O", 0.2878, 0.8975, 0.6058], ["N", 0.405, 0.7695, 0.0176], ["O", 0.9746, 0.578, 0.2733], ["O", 0.8303, 0.0207, 0.7079], ["O", 0.6698, 0.4159, 0.6154], ["Si", 0.5851, 0.253, 0.9139], ["N", 0.4065, 0.9181, 0.2252], ["O", 0.9161, 0.8018, 0.643], ["Si", 0.4045, 0.8716, 0.9093], ["Si", 0.4248, 0.6208, 0.9915], ["O", 0.893, 0.4082, 0.6678], ["O", 0.374, 0.5406, 0.0914], ["O", 0.2976, 0.3252, 0.3793], ["O", 0.0355, 0.0269, 0.3976], ["O", 0.8967, 0.7707, 0.0595], ["O", 0.5967, 0.0341, 0.7389], ["O", 0.8475, 0.9572, 0.4756], ["O", 0.6957, 0.278, 0.4197], ["O", 0.5021, 0.8785, 0.6066], ["O", 0.0683, 0.8308, 0.2628], ["O", 0.5538, 0.5814, 0.973], ["Si", 0.1054, 0.886, 0.3836], ["Si", 0.9955, 0.107, 0.0575], ["O", 0.4902, 0.2181, 0.827], ["N", 0.3902, 0.0965, 0.6634], ["Si", 0.5802, 0.8934, 0.7217], ["N", 0.9858, 0.2102, 0.779], ["Si", 0.9466, 0.0833, 0.7156], ["O", 0.649, 0.3475, 0.8376], ["Si", 0.7934, 0.8369, 0.9933], ["Si", 0.7387, 0.1048, 0.0696], ["Si", 0.3131, 0.5715, 0.2159], ["Ba", 0.2572, 0.1311, 0.8459], ["N", 0.2806, 0.7177, 0.2175], ["O", 0.0943, 0.2469, 0.3339], ["O", 0.3663, 0.6807, 0.6664], ["O", 0.7019, 0.7433, 0.9708], ["Si", 0.3973, 0.5559, 0.7347], ["O", 0.4088, 0.9967, 0.4461], ["O", 0.1553, 0.7461, 0.6866], ["Si", 0.9078, 0.0776, 0.462], ["Si", 0.0171, 0.1423, 0.3038], ["O", 0.4704, 0.284, 0.2571]]}, "run_times": ["r²SCAN and HSE06 on the channel's crystal in our DFT code (4 atoms): 11 s on 16 vCPUs (Intel Xeon).", "melt, quench and vibrations of the glass with PET-MAD, 6 runs (112 atoms): 2,120 to 2,787 s each on 4 vCPUs (AMD EPYC).", "r²SCAN relaxation of the glass in our DFT code, 6 runs (112 atoms): 194 to 450 s each on 16 vCPUs (Intel Xeon).", "levels of the glass in our DFT code, once with HSE06 and twice with dielectric-dependent PBE0, 6 runs (112 atoms): 291 to 710 s each on 16 vCPUs (Intel Xeon).", "melt and quench of the insulator on the channel with PET-MAD, 10 runs (304 atoms): 687 to 2,940 s each on 16 vCPUs (AMD EPYC, Intel Xeon).", "r²SCAN relaxation of the stack in our DFT code, 10 runs (394 atoms): 501 to 1,030 s each on 16 vCPUs (Intel Xeon)."]}